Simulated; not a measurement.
{"formula": "Ba2TcO4", "space_group": "I4/mmm", "property": "orbital make-up of the electronic states", "method": {"name": "r²SCAN, with Löwdin's projections of the states", "program": "our DFT code", "known_error": "In our tests on 61 crystals, our DFT code and VASP agreed within 0.05 eV on a centre and 1 point on a share nine times in ten, but another choice of orbitals often changes a share by 10 to 60% of itself, and typically moves a centre by 0.1 eV, or by 0.3 for an early metal's d and 0.7 for a metal's p."}, "notes": ["Our DFT code projects the states on free atoms' orbitals, made orthogonal by Löwdin's method, and our own script averages over energy, so counts and shares are approximate.", "A shell's centre is the mean energy of the middle 80% of its filled states, over all its element's atoms, and its marks are the means around their 10% and 90% points. Its count includes its share of the bonds, so a formally empty shell has one too.", "What a shell has below the lowest energy that is counted, as in the 2s bands of N, O and F, is left out, so its count can be short.", "Energies are from the valence-band top, and states are counted down to −12 eV, or −17 for Ba 5p. A shell may have gaps between its marks, so its centre is a mean and needn't be a level. Weight in a distant band can pull a mark far out, and the centre too.", "The shares of the highest filled and the lowest empty state are means over any states that are degenerate with them. Those within 0.3 eV can differ, since a flatter band nearby can outweigh that state.", "The rest of the states lies in shells that aren't named, such as most elements' outer s, or in no orbital, as between the atoms. Most metals' empty p shells aren't projected on, so their neighbours' counts and shares take in part of that weight.", "The empty d shell of Ba is projected on for the shares, and not for the counts.", "The d shell of Ba is wide enough to take in part of the neighbours' states, so its weight in the filled states can be too high.", "These states are calculated without spin–orbit coupling, which would split Ba 5p.", "The remaining notes are on the crystal's structure and ground state.", "r²SCAN can choose the wrong magnetic order, or give one to a crystal that really has none."], "caution": "The crystal's structure or ground state is in some doubt; see the notes after the results.", "structure": {"cell": {"a": 4.025, "c": 13.412}, "sites": [["Ba", "4e", 0, 0, 0.3543], ["Tc", "2a", 0, 0, 0], ["O", "4c", 0, 0.5, 0], ["O", "4e", 0, 0, 0.1531]], "relaxed_in": "r²SCAN", "starting_structure": "a calculated one from the Open Quantum Materials Database"}, "values": {"filled_shells": {"Ba 5p": {"electrons_per_atom": 5.9, "centre_eV": -11.99, "lower_mark_eV": -12.4, "upper_mark_eV": -10.8}, "Tc 4d": {"electrons_per_atom": 4.8, "centre_eV": -3.42, "lower_mark_eV": -6.3, "upper_mark_eV": -0.3}, "O 2p": {"electrons_per_atom": 5.1, "centre_eV": -3.3, "lower_mark_eV": -5.7, "upper_mark_eV": -1.5}}, "shares_within_0.3_eV_of_the_valence_band_top_percent": {"Tc 4d": 52, "O 2p": 41, "Ba 5d": 4, "the rest": 2}, "shares_within_0.3_eV_of_the_conduction_band_bottom_percent": {"Tc 4d": 71, "O 2p": 17, "Ba 5d": 8, "the rest": 3}, "shares_of_the_highest_filled_state_percent": {"Tc 4d": 55, "O 2p": 42, "Ba 5d": 2, "the rest": 1}, "shares_of_the_lowest_empty_state_percent": {"Tc 4d": 61, "Ba 5d": 22, "O 2p": 15, "the rest": 2}}, "ground_state": {"method": "r²SCAN", "program": "our DFT code", "energy_above_hull_meV_per_atom": 0, "magnetic_order": "antiferromagnetic"}, "notes_on_the_results": {"notes": ["The highest energy at which Ba 5p holds most of the states is −11.61 eV, and the next band begins 4.35 eV above that.", "The remaining notes are on the crystal's structure and ground state.", "Without a U, the gap in r²SCAN of a compound with moments on an open d shell can be several times too narrow."]}, "run_times": {"this_property": ["Our DFT code, r²SCAN single point with density of states, 2 runs (14 atoms, 5×5×5 k-mesh, 1,210-point k-mesh for the density of states, spin-polarised): 83 s to 1.9 min each on 16 vCPUs (Intel Xeon).", "Of these, the runs added for the analysis of the shells (methods run: r²SCAN) used 22 vCPU-minutes.", "Of these, the runs added for the analysis of the band edges (methods run: r²SCAN) used 30 vCPU-minutes.", "A calculation may also rest on runs that weren't added for it."]}}